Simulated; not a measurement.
{"formula": "MgMnPd2", "space_group": "I4/mmm", "property": "relaxed structure and formation energy", "method": {"name": "r²SCAN", "program": "dft", "known_error": "On magnetic metals in our tests, it missed measured formation enthalpies by 0.08 eV per atom and volumes by 2% on average. Its competing phases and elements may have used any of our builds. Put on one zero, their energies agreed within 0.13 meV per atom in nine of ten, but about one magnetic run in fifty ended in another state."}, "notes": ["A learned potential took the relaxation's first steps, and DFT finished it. No distortion of lower symmetry was looked for, except any that an order of spins or orbitals brings, so the crystal may be unstable against one.", "The hull is built from a list of measured and predicted phases of these elements, in the same method. Most of those were relaxed by a learned potential and then loosely by DFT, which in a few left the potential's cell as it was.", "In our tests the cohesive energies of 22 transition metals missed by 0.4 eV per atom on average, and a compound carries its elements' errors in proportion.", "The states at the Fermi level are averaged over about 0.1 eV.", "The formation energy is relative to hcp Mg, antiferromagnetic δ-Mn (lower in r²SCAN than its usual form) and fcc Pd (ferromagnetic in r²SCAN, unlike the real metal; the moments lower that metal by about 10 meV per Pd atom).", "r²SCAN can give a metal moments that are too large, or that the real one lacks, and can choose the wrong order."], "caution": "Some of these results are doubtful; see the notes after them.", "values": {"formation_energy_eV_per_atom": -0.601, "energy_above_hull_meV_per_atom": 30, "cohesive_energy_eV_per_atom": 3.89, "band_gap_eV": 0.0, "states_at_fermi_level_per_eV_per_atom": 0.27, "unenhanced_sommerfeld_coefficient_mJ_per_K2_per_mol_of_atoms": 0.63, "density_g_per_cm3": 7.95, "volume_Å3_per_atom": 15.26, "magnetic_order": "antiferromagnetic", "kind_of_order_is_decided_in_this_method": true, "net_moment_μB_per_formula_unit": 0.0, "dimensions_of_bonding": 3, "is_polar": false, "nearest_neighbours_Å": {"Mg–Pd": 2.72, "Mn–Pd": 2.72}, "neighbours": {"Mg": "8 Pd at 2.72 Å and 4 Mn at 2.99 Å", "Mn": "8 Pd at 2.72 Å and 4 Mg at 2.99 Å", "Pd": "4 Mg at 2.72 Å, 4 Mn at 2.72 Å and 4 Pd at 2.99 Å"}, "lowest_mixture_of_other_formulas": [{"formula": "MgPd", "space_group": "Pm-3m", "share_of_atoms": 0.5, "formation_energy_eV_per_atom": -0.717, "structure_is_from": "the Materials Project"}, {"formula": "MnPd", "space_group": "P4/mmm", "share_of_atoms": 0.5, "formation_energy_eV_per_atom": -0.544, "structure_is_from": "the Materials Project"}], "energy_above_that_mixture_meV_per_atom": 30}, "structure": {"cell": {"a": 4.223, "c": 6.845}, "sites": [["Mg", "2a", 0, 0, 0], ["Mn", "2b", 0, 0, 0.5], ["Pd", "4d", 0, 0.5, 0.25]], "relaxed_in": "r²SCAN", "before_relaxation": {"source": "a calculated one from the Alexandria database", "space_group": "Fm-3m", "cell": {"a": 6.29}, "sites": [["Mg", "4a", 0, 0, 0], ["Mn", "4b", 0.5, 0.5, 0.5], ["Pd", "8c", 0.25, 0.25, 0.25]]}}, "notes_on_the_results": {"notes": ["The crystal's relaxation began in space group Fm-3m with 4 atoms in the primitive cell, and didn't keep that symmetry.", "Another structure of this formula, one from the Materials Project in space group Fm-3m, lies 10 meV per atom above the crystal.", "Against the structure on which the magnetic orders were first compared, the lowest one's relaxation strains the crystal by up to 9.0%.", "Its electrons could fill whole bands, but these overlap the next by at least 1.22 eV."]}, "run_times": {"relaxation_and_ground_state": ["The learned potential PET-OMat, first guess at the structure, which DFT may not use (4 atoms): 9 s on 4 vCPUs (AMD EPYC).", "r²SCAN single point, 9 runs (spin-polarised): from 7 s (4 atoms, 5×5×5 k-mesh) to 54 s (8 atoms, 720 k-points) on 4 vCPUs (Intel Xeon), summing to 3.6 min.", "r²SCAN single point (8 atoms, 1,728 k-points, spin-polarised): 29 s on 16 vCPUs (Intel Xeon).", "r²SCAN relaxation (4 atoms, 9×9×9 k-mesh, spin-polarised, 4 steps): 14 s on 4 vCPUs (Intel Xeon).", "r²SCAN relaxation, 7 runs (spin-polarised): from 10 s (8 atoms, 294 k-points, 2 steps) to 48 s (8 atoms, 1,728 k-points, 7 steps) on 16 vCPUs (Intel Xeon), summing to 2.2 min.", "r²SCAN single point with band energies (8 atoms, 1,728 k-points, bands at 186 k-points, spin-polarised): 15 s on 16 vCPUs (AMD EPYC).", "Together these used 64 vCPU-minutes."]}}